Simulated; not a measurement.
{"formula": "MnNb2O6", "space_group": "Pbcn", "property": "orbital make-up of the electronic states", "method": {"name": "r²SCAN+U (U = 1.7 eV on Mn), with Löwdin's projections of the states", "program": "our DFT code", "known_error": "In our tests on eleven compounds of Cr to Ni, VASP's U, which acts on other orbitals than our DFT code's, gave the d states 1 to 9 points more of the valence edge, in one made the lowest empty state another band's, and moved the d states' centre up by up to 0.4 eV and the anion's p down by up to 0.6 in the five where those were compared, while another choice of orbitals often changes a share by 10 to 60% of itself."}, "notes": ["Our DFT code projects the states on free atoms' orbitals, made orthogonal by Löwdin's method, and our own script averages over energy, so counts and shares are approximate.", "A shell's centre is the mean energy of the middle 80% of its filled states, over all its element's atoms, and its marks are the means around their 10% and 90% points. Its count includes its share of the bonds, so a formally empty shell has one too.", "What a shell has below the lowest energy that is counted, as in the 2s bands of N, O and F, is left out, so its count can be short.", "Energies are from the valence-band top, and states are counted down to −12 eV. A shell may have gaps between its marks, so its centre is a mean and needn't be a level. Weight in a distant band can pull a mark far out, and the centre too.", "The U lowers the filled states of the shell that it acts on and raises the empty ones, so these figures depend on its size.", "The shares of the highest filled and the lowest empty state are means over any states that are degenerate with them. Those within 0.3 eV can differ, since a flatter band nearby can outweigh that state.", "The rest of the states lies in shells that aren't named, such as most elements' outer s, or in no orbital, as between the atoms. Most metals' empty p shells aren't projected on, so their neighbours' counts and shares take in part of that weight.", "The remaining notes are on the crystal's structure and ground state.", "In our tests on oxides of divalent Mn or Ni, the gap in r²SCAN with a U was mostly too narrow, by up to 1.8 eV.", "r²SCAN+U can choose the wrong magnetic order, or give one to a crystal that really has none."], "structure": {"cell": {"a": 14.459, "b": 5.786, "c": 5.08}, "sites": [["Mn", "4c", 0, 0.1776, 0.25], ["Nb", "8d", 0.1621, 0.3181, 0.7584], ["O", "8d", 0.0817, 0.117, 0.9047], ["O", "8d", 0.0987, 0.4005, 0.4397], ["O", "8d", 0.2444, 0.3723, 0.0866]], "relaxed_in": "r²SCAN+U (U = 1.7 eV on Mn)", "starting_structure": "a measured one from the Crystallography Open Database"}, "values": {"filled_shells": {"Mn 3d": {"electrons_per_atom": 5.1, "centre_eV": -2.14, "lower_mark_eV": -4.8, "upper_mark_eV": -0.2}, "Nb 4d": {"electrons_per_atom": 2.5, "centre_eV": -4.75, "lower_mark_eV": -6.1, "upper_mark_eV": -2.3}, "O 2p": {"electrons_per_atom": 4.9, "centre_eV": -3.57, "lower_mark_eV": -5.8, "upper_mark_eV": -1.8}}, "shares_within_0.3_eV_of_the_valence_band_top_percent": {"Mn 3d": 53, "O 2p": 34, "Nb 4d": 8, "the rest": 4}, "shares_within_0.3_eV_of_the_conduction_band_bottom_percent": {"Nb 4d": 76, "O 2p": 18, "Mn 3d": 2, "the rest": 5}, "shares_of_the_highest_filled_state_percent": {"Mn 3d": 50, "O 2p": 39, "Nb 4d": 8, "the rest": 3}, "shares_of_the_lowest_empty_state_percent": {"Nb 4d": 78, "O 2p": 13, "Mn 3d": 5, "the rest": 4}}, "ground_state": {"method": "r²SCAN+U", "program": "our DFT code", "energy_above_hull_meV_per_atom": 0, "magnetic_order": "antiferromagnetic"}, "run_times": {"this_property": ["Our DFT code, r²SCAN+U single point with density of states (72 atoms, 45 k-points, 240-point k-mesh for the density of states, spin-polarised): 14 min on 16 vCPUs (AMD EPYC)."]}}